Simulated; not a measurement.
{"formula": "LaAgAs", "space_group": "P6_3/mmc", "property": "magnetic moments under pressure", "method": {"name": "r²SCAN, from cells of slightly less and more volume with the shape and atoms relaxed, at 0 K", "program": "dft", "known_error": "In our tests of r²SCAN on three strongly magnetic metals, the net moment's fall with pressure was within 12% of the measured one in two of them, but three times too small in YFe₂, and in 29 crystals whose d ln m/d ln V was 1 or more, another meta-GGA found no magnetic order in half, and typically differed by a factor of two in the rest."}, "caution": "The crystal's structure or ground state is in some doubt; see the notes after the results.", "structure": {"cell": {"a": 4.439, "c": 8.413}, "sites": [["La", "2a", 0, 0, 0], ["Ag", "2c", "1/3", "2/3", 0.25], ["As", "2d", "1/3", "2/3", 0.75]], "relaxed_in": "r²SCAN", "starting_structure": "a guess, made by putting other elements into a known structure and scaling its cell"}, "values": {"log_moment_slope_with_log_volume": 4.61, "hydrostatic_bulk_modulus_GPa": 75.9}, "ground_state": {"method": "r²SCAN", "program": "dft", "energy_above_hull_meV_per_atom": 305, "magnetic_order": "ferromagnetic", "kind_of_order_is_decided_in_this_method": false}, "notes_on_the_results": {"notes": ["With 2% less and more volume (steps of 0.02 in ln V), and the shape and atoms relaxed, in the same magnetic order, the pressure changes by +1.58 and −1.46 GPa, which is a bulk modulus of 75.9 GPa. Each 1% of volume changes a by 0.19% and c by 0.61%.", "The integral of the spin density's size, which is 0.12 μB per atom, changes by −9.71% when squeezed and by +8.72% when stretched, so d ln m/d ln V is 4.61. The net moment changes by −0.032 and +0.028 μB per formula unit.", "The remaining notes are on the crystal's structure and ground state.", "The magnetic order is undecided, since the lowest states are too close to rank with confidence. DFT often gives a metal weak moments that the real one lacks, so this one's may not be real."]}, "run_times": {"this_property": ["r²SCAN relaxation in a fixed cell, 7 runs (6 atoms, 726 k-points, spin-polarised, 1 step): 8 to 25 s each on 16 vCPUs, summing to 1.7 min."]}}